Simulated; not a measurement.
{"formula": "MoS2", "space_group": "R3m", "property": "a dopant's or impurity's charge states, levels and formation energy", "of": {"defect": "Pt on Mo's site"}, "series": ["Guests on Mo's site in MoS2 (R3m)", "Pt on Mo's site in different crystals"], "results": {"r²SCAN+rVV10": {"method": {"name": "r²SCAN+rVV10 supercell at one k-point, searched from several starting structures in PBEsol, corrected for its size, and set against HSE06's band edges, with the energies of the states that are stable or nearly so from a larger supercell of 96 atoms at four k-points", "program": "VASP 6.6.1 for the supercells and the alignment of the band edges, and our DFT code for the host's permittivities, gap in HSE06 and competing phases, with our own scripts for the search, the relaxations and the size correction", "known_error": "As it's run here, against 33 measured levels of 4d and 5d metals on a site (21 in Si or Ge), this method was 0.18 eV off on average, or 14% of the gap (35% at worst), and mostly too high, where guessing mid-gap is 26% off. Any that it didn't find in the gap (5) count as at its edge. That passed our mark. The tests of the method as it's run here weren't blind: the calculation, and our rules for which values count, were refined after results on those cases had been seen, though nothing was fitted to them. Formation energies were checked only for 8 interstitial 3d metals in Si, and were 0.43 eV (16%) from measured ones on average, and mostly too low.", "formation_energies": "They are VASP's, all lowered by 0.02 eV, which is our DFT code's difference from it on single points at a charge of −1, each with its own elements. That is because VASP's PAW files here are lighter."}, "values": {"host_band_gap_in_HSE06_eV": 1.43, "stable_charges": [1, 0, -1, -2], "transition_levels": [{"charges": "+1/0", "above_valence_band_eV": 0.21, "below_conduction_band_eV": 1.21}, {"charges": "0/-1", "above_valence_band_eV": 0.63, "below_conduction_band_eV": 0.8}, {"charges": "-1/-2", "above_valence_band_eV": 1.15, "below_conduction_band_eV": 0.28}], "formation_energy_with_fermi_level_at_valence_band_top_eV": {"+2": 3.45, "+1": 3.17, "0": 3.38, "-1": 4.01, "-2": 5.16, "-3": 6.99}, "formation_energy_with_fermi_level_in_mid_gap_eV": 3.3, "growth_for_these_energies": {"favours_the_defect": "most", "chemical_potentials_from_elements_at_0_K_eV": {"Pt": -1.33, "Mo": -2.97}, "in_equilibrium_with": ["solid PtS₂ from the Materials Project"]}, "unpaired_electrons": {"+1": 1, "0": null, "-1": 1, "-2": 0}, "capture_of_a_carrier": {"check_of_the_relaxation_energy": {"method": "r²SCAN+rVV10 in VASP, on its own structures, corrected for each cell's size", "in_the_first_supercell_at_one_k_point_eV": 0.06, "in_96_atoms_with_four_k_points_eV": 0.06}, "charge_before": 0, "captures": "electron", "zero_phonon_line_eV": 0.8, "relaxation_energy_eV": 0.06, "mean_phonon_energy_meV": null, "huang_rhys_factor": null, "classical_barrier_to_nonradiative_capture_eV": null, "emission_peak_if_radiative_eV": 0.74, "emission_width_at_300_K_eV": 0.13}}, "bader_charges": {"method": "Bader's partition of r²SCAN+rVV10's density in our DFT code, on VASP's structures and spins, in units of e. They are usually much smaller than formal charges.", "by_the_cell's_charge": {"+1": {"guest": 0.24, "atom_that_it_replaces": 1.33, "nearest_neighbours": [{"element": "S", "count": 5, "mean_charge": -0.48, "in_the_perfect_crystal": -0.66}]}, "0": {"guest": 0.24, "atom_that_it_replaces": 1.33, "nearest_neighbours": [{"element": "Mo", "count": 2, "mean_charge": 1.38, "in_the_perfect_crystal": 1.33}, {"element": "S", "count": 5, "mean_charge": -0.51, "in_the_perfect_crystal": -0.66}]}, "−1": {"guest": 0.24, "atom_that_it_replaces": 1.33, "nearest_neighbours": [{"element": "Mo", "count": 2, "mean_charge": 1.37, "in_the_perfect_crystal": 1.33}, {"element": "S", "count": 5, "mean_charge": -0.54, "in_the_perfect_crystal": -0.66}]}, "−2": {"guest": 0.24, "atom_that_it_replaces": 1.33, "nearest_neighbours": [{"element": "Mo", "count": 2, "mean_charge": 1.35, "in_the_perfect_crystal": 1.33}, {"element": "S", "count": 5, "mean_charge": -0.56, "in_the_perfect_crystal": -0.66}]}}}, "second_code": {"method": "Our DFT code repeated the stable states in r²SCAN+rVV10 as single points on VASP's structures and spins, with its own PAW files and its own energies of the elements. It then searched each for a lower electronic state, with the spin free and the atoms held. The structures, the band edges, any change in a larger supercell and any hydrogen-like estimate are taken from the first calculation, so those aren't checked.", "levels_above_valence_band": {"(+1/0)": {"VASP_eV": 0.21, "dft_eV": 0.2, "difference_as_percent_of_the_gap": -0.8}, "(0/−1)": {"VASP_eV": 0.63, "dft_eV": 0.61, "difference_as_percent_of_the_gap": -1.1}, "(−1/−2)": {"VASP_eV": 1.15, "dft_eV": 1.12, "difference_as_percent_of_the_gap": -1.9}}, "formation_energy_from_the_elements_in_mid_gap": {"VASP_eV": 4.96, "dft_eV": 4.94, "difference_as_percent": -0.4}, "search_by_charge": {"+1": "It found no state more than 0.05 eV lower.", "0": "It found no state more than 0.05 eV lower.", "−1": "It found no state more than 0.05 eV lower.", "−2": "It found no state more than 0.05 eV lower."}}, "g0w0": {"method": "Our DFT code ran G₀W₀ from r²SCAN, without spin–orbit coupling, on the host's own cell, with a k-mesh of 9×9×4, and on the defect's closed shells, with the supercell's 48 sites and one k-point. A closed shell's quasiparticle gives the level with the atoms held, and our own code corrects that for the cell's size, taking its charge as a point. It also adds the change that treating the layers as dielectric slabs makes to r²SCAN+rVV10's level in that cell. VASP's energy of the relaxation that follows is added where an electron leaves, and subtracted where one arrives. A level that takes several electrons at once is the mean of its steps. These levels weren't converged in the cell's size or checked against measurements, and a d or f level can depend strongly on the functional from which G₀W₀ starts.", "host's_gap_eV": 1.37, "levels": {"(−1/−2)": {"r²SCAN+rVV10's_level_as_percent_of_HSE06's_gap": 81, "G₀W₀'s_level_above_its_valence_band_eV": 1.12, "as_percent_of_its_gap": 82, "steps": [{"from_charge": -2, "to_charge": -1, "G₀W₀'s_level_with_the_atoms_held_eV": 1.05, "r²SCAN+rVV10's_relaxation_energy_eV": 0.06, "change_in_a_larger_supercell_eV": 0.01}]}}}}, "HSE06": {"method": {"name": "HSE06 supercell at one k-point, with the atoms relaxed from where r²SCAN+rVV10 left them after a search in PBEsol, and corrected for its size, with r²SCAN+rVV10's changes of energy in a larger supercell of 96 atoms at four k-points", "program": "Our DFT code, after the semilocal runs in VASP 6.6.1, with our own scripts for the search, the relaxations and the size correction", "known_error": "As it's run here, against 33 measured levels of 4d and 5d metals on a site (21 in Si or Ge), this method was 0.12 eV off on average, or 10% of the gap (32% at worst), and mostly too high, where guessing mid-gap is 26% off. Any that it didn't find in the gap (6) count as at its edge. That passed our mark. The tests of the method as it's run here weren't blind: the calculation, and our rules for which values count, were refined after results on those cases had been seen, though nothing was fitted to them."}, "values": {"host_band_gap_eV": 1.3, "stable_charges": [1, 0, -1, -2], "transition_levels": [{"charges": "+1/0", "above_valence_band_eV": 0.03, "below_conduction_band_eV": 1.27}, {"charges": "0/-1", "above_valence_band_eV": 0.49, "below_conduction_band_eV": 0.81}, {"charges": "-1/-2", "above_valence_band_eV": 0.98, "below_conduction_band_eV": 0.31}], "capture_of_a_carrier": {"check_of_the_relaxation_energy": {"method": "r²SCAN+rVV10 in VASP, on its own structures, corrected for each cell's size", "in_the_first_supercell_at_one_k_point_eV": 0.06, "in_96_atoms_with_four_k_points_eV": 0.06}, "charge_before": 0, "captures": "electron", "zero_phonon_line_eV": 0.81, "relaxation_energy_eV": 0.07, "mean_phonon_energy_meV": null, "huang_rhys_factor": null, "classical_barrier_to_nonradiative_capture_eV": null, "emission_peak_if_radiative_eV": 0.74, "emission_width_at_300_K_eV": 0.14}}}, "DD-RSH-CAM": {"method": {"name": "DD-RSH-CAM supercell at one k-point, with the atoms relaxed from where r²SCAN+rVV10 left them after a search in PBEsol, and corrected for its size, with r²SCAN+rVV10's changes of energy in a larger supercell of 96 atoms at four k-points", "program": "Our DFT code, after the semilocal runs in VASP 6.6.1, with our own scripts for the search, the relaxations and the size correction", "known_error": "As it's run here, against 31 measured levels of 4d and 5d metals on a site (21 in Si or Ge), this method was 0.17 eV off on average, or 13% of the gap (32% at worst), and mostly too high, where guessing mid-gap is 25% off. Any that it didn't find in the gap (6) count as at its edge. That passed our mark. It gave no value for 2 more. The tests of the method as it's run here weren't blind: the calculation, and our rules for which values count, were refined after results on those cases had been seen, though nothing was fitted to them."}, "values": {"host_band_gap_eV": 1.32, "stable_charges": [1, 0, -1, -2], "transition_levels": [{"charges": "+1/0", "above_valence_band_eV": 0.04, "below_conduction_band_eV": 1.28}, {"charges": "0/-1", "above_valence_band_eV": 0.5, "below_conduction_band_eV": 0.82}, {"charges": "-1/-2", "above_valence_band_eV": 1.02, "below_conduction_band_eV": 0.3}], "capture_of_a_carrier": {"check_of_the_relaxation_energy": {"method": "r²SCAN+rVV10 in VASP, on its own structures, corrected for each cell's size", "in_the_first_supercell_at_one_k_point_eV": 0.06, "in_96_atoms_with_four_k_points_eV": 0.06}, "charge_before": 0, "captures": "electron", "zero_phonon_line_eV": 0.82, "relaxation_energy_eV": 0.06, "mean_phonon_energy_meV": null, "huang_rhys_factor": null, "classical_barrier_to_nonradiative_capture_eV": null, "emission_peak_if_radiative_eV": 0.76, "emission_width_at_300_K_eV": 0.13}}}}, "agreement": "The functionals r²SCAN+rVV10, HSE06 and DD-RSH-CAM agree that this defect can turn positive (a donor level) or negative (an acceptor level), and that it is stable at a charge of +1, 0, −1 and −2. A level counts here however deep it is, and needn't dope the crystal. Of the levels that can be compared, (+1/0) differs most: r²SCAN+rVV10, HSE06 and DD-RSH-CAM put it 15%, 2% and 3% of the way up their gaps, and differ by 13% of the gap. These results aren't independent: the hybrids start from r²SCAN+rVV10's structures and spins, or from each other's, and try no other charge, and r²SCAN+rVV10 takes HSE06's band edges.", "formation_energy_from_the_elements_in_mid_gap": {"about": "The guest comes from its element at 0 K, and any atom that it replaces returns to its own, so no compound limits their chemical potentials. The Fermi level is in the middle of HSE06's gap, and each method has its own lowest charge there. The elements have r²SCAN's structures and magnetic orders in each method, but for weak moments and moves worth under 0.05 eV, and any change that r²SCAN found in a larger supercell is added in each. Unless it's noted otherwise, the r²SCAN and rev-vdW-DF2 values are VASP's, shifted by our DFT code's difference from it on single points in r²SCAN. The HSE06 value comes from the same code and supercells as its levels, with no dispersion forces. The rev-vdW-DF2 value comes from single points in VASP on r²SCAN's structures and spins, at each charge within 0.5 eV of the lowest in r²SCAN. HSE06's and rev-vdW-DF2's formation energies haven't been checked against measurements. HSE06's value rests on elemental Mo and Pt, and a hybrid is poorly suited to a metal with partly filled d bands.", "r²SCAN+rVV10": {"program": "VASP, shifted towards our DFT code", "charge": -1, "energy_eV": 4.94}, "HSE06": {"program": "our DFT code", "charge": -1, "energy_eV": 4.82, "by_charge_with_fermi_level_at_valence_band_top_eV": {"+1": 4.95, "0": 4.98, "−1": 5.46, "−2": 6.45}}, "rev-vdW-DF2": {"program": "VASP, shifted towards our DFT code", "charge": -1, "energy_eV": 4.82}, "agreement": {"on_the_sign": "they agree", "spread_eV": 0.12, "spread_as_percent_of_the_mean_size": 2}}, "explaining_quantities": {"about": "These are for the first supercell, and the charges that came out stable, except those whose energy is only an estimate. Each functional relaxes from the last one's structure, and stops once it's predicted to gain under 8 meV more (16 in r²SCAN, after its first step), so distances may be a few hundredths of an Å off its own minimum, or still the last one's. One k-point can split bonds that should be equal, by as much as 6% for a soft centre in a narrow gap, and so a splitting of that size doesn't show a real distortion. A guest's move off its site may be false too. Orbitals are Kohn–Sham ones at the supercell's one k-point, which misses the band edges, and count from that functional's own valence-band top with no correction for the cell's charge, so they aren't transition levels. The nearest atoms needn't all be bonded.", "host_band_edges_on_r²SCAN+rVV10's_structure_with_the_mean_potentials_aligned": {"r²SCAN+rVV10": {"valence_band_top_eV": 0.0, "conduction_band_bottom_eV": 1.03}, "HSE06": {"valence_band_top_eV": -0.29, "conduction_band_bottom_eV": 1.14}}, "host_static_permittivity_in_r²SCAN_principal_values": [5.9, 14.9, 14.9], "r²SCAN+rVV10": {"moments_and_shares": "within VASP's atomic spheres", "nearest_atoms_of_the_replaced_atom_Å": {"S": [2.4, 2.4, 2.4, 2.4, 2.4, 2.4]}, "by_charge": {"+1": {"nearest_atoms_Å": {"S": [2.31, 2.33, 2.36, 2.38, 2.49], "Mo": [2.82, 2.85]}, "guest_off_its_site_Å": 0.55, "largest_move_of_a_host_atom_Å": 0.34, "the_cell's_moment_μB": 1, "moment_on_the_guest_μB": 0.06, "highest_filled_orbital": {"eV": -0.23, "percent_on_the_guest": 9}, "lowest_empty_orbital": {"eV": 0.18, "percent_on_the_guest": 10}}, "0": {"is_settled": false, "no_atom_moved_in_this_functional": true, "nearest_atoms_Å": {"S": [2.32, 2.32, 2.35, 2.36, 2.49], "Mo": [2.8, 2.81]}, "guest_off_its_site_Å": 0.59, "largest_move_of_a_host_atom_Å": 0.3, "the_cell's_moment_μB": 2, "moment_on_the_guest_μB": 0.12, "highest_filled_orbital": {"eV": -0.03, "percent_on_the_guest": 9}, "lowest_empty_orbital": {"eV": 0.31, "percent_on_the_guest": 7}}, "-1": {"nearest_atoms_Å": {"S": [2.31, 2.32, 2.33, 2.34, 2.51], "Mo": [2.76, 2.76]}, "guest_off_its_site_Å": 0.65, "largest_move_of_a_host_atom_Å": 0.29, "the_cell's_moment_μB": 1, "moment_on_the_guest_μB": 0.06, "highest_filled_orbital": {"eV": 0.1, "percent_on_the_guest": 8}, "lowest_empty_orbital": {"eV": 0.49, "percent_on_the_guest": 7}}, "-2": {"nearest_atoms_Å": {"S": [2.31, 2.31, 2.32, 2.33, 2.48], "Mo": [2.75, 2.75]}, "guest_off_its_site_Å": 0.67, "largest_move_of_a_host_atom_Å": 0.33, "the_cell's_moment_μB": 0, "highest_filled_orbital": {"eV": 0.27, "percent_on_the_guest": 7}, "lowest_empty_orbital": {"eV": 0.87, "percent_on_the_guest": 16}}}}, "HSE06": {"moments_and_shares": "Hirshfeld's and Voronoi's, in our DFT code", "nearest_atoms_of_the_replaced_atom_Å": {"S": [2.39, 2.39, 2.39, 2.39, 2.39, 2.39]}, "by_charge": {"+1": {"nearest_atoms_Å": {"S": [2.3, 2.33, 2.34, 2.38, 2.5], "Mo": [2.81]}, "guest_off_its_site_Å": 0.55, "largest_move_of_a_host_atom_Å": 0.36, "the_cell's_moment_μB": 1, "moment_on_the_guest_μB": 0.05, "highest_filled_orbital": {"eV": -0.44, "percent_on_the_guest": 5}, "lowest_empty_orbital": {"eV": 0.59, "percent_on_the_guest": 7}}, "0": {"nearest_atoms_Å": {"S": [2.3, 2.31, 2.33, 2.34, 2.49], "Mo": [2.8, 2.8]}, "guest_off_its_site_Å": 0.6, "largest_move_of_a_host_atom_Å": 0.3, "the_cell's_moment_μB": 2, "moment_on_the_guest_μB": 0.12, "highest_filled_orbital": {"eV": -0.18, "percent_on_the_guest": 6}, "lowest_empty_orbital": {"eV": 0.74, "percent_on_the_guest": 5}}, "-1": {"nearest_atoms_Å": {"S": [2.3, 2.31, 2.32, 2.33, 2.51], "Mo": [2.75, 2.77]}, "guest_off_its_site_Å": 0.67, "largest_move_of_a_host_atom_Å": 0.3, "the_cell's_moment_μB": 1, "moment_on_the_guest_μB": 0.07, "highest_filled_orbital": {"eV": -0.06, "percent_on_the_guest": 6}, "lowest_empty_orbital": {"eV": 0.88, "percent_on_the_guest": 5}}, "-2": {"nearest_atoms_Å": {"S": [2.3, 2.3, 2.31, 2.32, 2.48], "Mo": [2.74, 2.75]}, "guest_off_its_site_Å": 0.69, "largest_move_of_a_host_atom_Å": 0.34, "the_cell's_moment_μB": 0, "highest_filled_orbital": {"eV": 0.13, "percent_on_the_guest": 5}, "lowest_empty_orbital": {"eV": 1.26, "percent_on_the_guest": 13}}}}, "DD-RSH-CAM": {"moments_and_shares": "Hirshfeld's and Voronoi's, in our DFT code", "nearest_atoms_of_the_replaced_atom_Å": {"S": [2.39, 2.39, 2.39, 2.39, 2.39, 2.39]}, "by_charge": {"+1": {"nearest_atoms_Å": {"S": [2.3, 2.33, 2.34, 2.38, 2.52], "Mo": [2.81, 2.87]}, "guest_off_its_site_Å": 0.55, "largest_move_of_a_host_atom_Å": 0.35, "the_cell's_moment_μB": 1, "moment_on_the_guest_μB": 0.05, "highest_filled_orbital": {"eV": -0.4, "percent_on_the_guest": 5}, "lowest_empty_orbital": {"eV": 0.61, "percent_on_the_guest": 7}}, "0": {"nearest_atoms_Å": {"S": [2.31, 2.31, 2.34, 2.35, 2.5], "Mo": [2.8, 2.81]}, "guest_off_its_site_Å": 0.6, "largest_move_of_a_host_atom_Å": 0.31, "the_cell's_moment_μB": 2, "moment_on_the_guest_μB": 0.12, "highest_filled_orbital": {"eV": -0.17, "percent_on_the_guest": 6}, "lowest_empty_orbital": {"eV": 0.76, "percent_on_the_guest": 5}}, "-1": {"nearest_atoms_Å": {"S": [2.31, 2.31, 2.32, 2.33, 2.52], "Mo": [2.76, 2.77]}, "guest_off_its_site_Å": 0.66, "largest_move_of_a_host_atom_Å": 0.29, "the_cell's_moment_μB": 1, "moment_on_the_guest_μB": 0.07, "highest_filled_orbital": {"eV": -0.07, "percent_on_the_guest": 4}, "lowest_empty_orbital": {"eV": 0.91, "percent_on_the_guest": 4}}, "-2": {"nearest_atoms_Å": {"S": [2.3, 2.31, 2.31, 2.32, 2.49], "Mo": [2.75, 2.75]}, "guest_off_its_site_Å": 0.68, "largest_move_of_a_host_atom_Å": 0.33, "the_cell's_moment_μB": 0, "highest_filled_orbital": {"eV": 0.15, "percent_on_the_guest": 5}, "lowest_empty_orbital": {"eV": 1.25, "percent_on_the_guest": 12}}}}}, "structure": {"host": {"relaxed_in": "r²SCAN+rVV10", "relaxed_by": "our DFT code", "cell": {"a": 3.175, "c": 18.585}, "sites": [["Mo", "3a", 0, 0, 0], ["S", "3a", 0, 0, 0.2497], ["S", "3a", 0, 0, 0.417]], "starting_structure": "a measured one from the Crystallography Open Database"}, "defect_in_r²SCAN+rVV10": {"supercell_vectors_Å": [[6.351, -3.667, -6.195], [0.0, 7.333, -6.195], [6.351, 3.667, 6.195]], "the_16_nearest_atoms_from_the_guest_by_charge_Å": {"+1": [["S", 1.32, -1.21, -1.46], ["S", -0.45, 1.78, -1.43], ["S", 1.17, -1.11, 1.71], ["S", -0.46, 1.61, 1.69], ["S", -1.97, -1.06, -1.09], ["Mo", 2.81, -0.23, 0.17], ["Mo", 1.15, 2.61, 0.18], ["Mo", 1.17, -2.96, 0.23], ["S", -2.25, -1.24, 2.03], ["Mo", -2.06, 2.59, 0.23], ["S", 2.77, 1.67, -1.35], ["Mo", -2.09, -2.93, 0.39], ["S", 2.73, 1.63, 1.74], ["Mo", -3.67, -0.23, 0.38], ["S", -0.49, -3.83, -1.25], ["S", -3.63, 1.6, -1.26]], "0, not settled": [["S", 1.28, -1.3, -1.43], ["S", -0.48, 1.77, -1.43], ["S", 1.11, -1.2, 1.68], ["S", -0.49, 1.58, 1.68], ["S", -1.95, -1.12, -1.06], ["Mo", 2.78, -0.3, 0.18], ["Mo", 1.13, 2.57, 0.18], ["S", -2.24, -1.29, 2.02], ["Mo", 1.17, -3.09, 0.23], ["Mo", -2.1, 2.57, 0.23], ["S", 2.75, 1.6, -1.34], ["S", 2.7, 1.56, 1.74], ["Mo", -2.09, -3.04, 0.39], ["Mo", -3.68, -0.27, 0.38], ["S", -0.51, -3.92, -1.25], ["S", -3.65, 1.53, -1.26]], "-1": [["S", 1.21, -1.34, -1.44], ["S", -0.53, 1.73, -1.45], ["S", 1.04, -1.26, 1.66], ["S", -0.54, 1.55, 1.67], ["S", -1.96, -1.16, -1.07], ["Mo", 1.07, 2.53, 0.17], ["Mo", 2.73, -0.37, 0.17], ["S", -2.25, -1.32, 1.98], ["Mo", -2.16, 2.53, 0.22], ["Mo", 1.1, -3.17, 0.22], ["S", 2.69, 1.54, -1.35], ["S", 2.64, 1.51, 1.73], ["Mo", -3.71, -0.33, 0.36], ["Mo", -2.11, -3.09, 0.35], ["S", -3.7, 1.48, -1.27], ["S", -0.56, -3.99, -1.28]], "-2": [["S", 1.2, -1.36, -1.43], ["S", -0.57, 1.73, -1.43], ["S", 1.01, -1.27, 1.66], ["S", -0.59, 1.53, 1.66], ["S", -1.95, -1.13, -1.04], ["Mo", 2.72, -0.37, 0.18], ["Mo", 1.04, 2.54, 0.18], ["S", -2.24, -1.3, 1.99], ["S", 2.66, 1.54, -1.34], ["Mo", -2.22, 2.55, 0.22], ["Mo", 1.1, -3.19, 0.22], ["S", 2.61, 1.51, 1.74], ["Mo", -3.74, -0.29, 0.37], ["Mo", -2.12, -3.09, 0.36], ["S", -0.59, -3.98, -1.27], ["S", -3.74, 1.49, -1.27]]}}}, "notes": {"on all the methods": ["Charges from +4 to −4 were calculated, in a supercell of 48 atoms whose images lie 9.6 Å apart. There, at one mean-value k-point, away from Γ, VASP relaxed 121 defect structures with PBEsol, and then, with r²SCAN+rVV10, the best at each charge that the defect held. A relaxation stops, often at its first step in the second functional, once it is predicted to gain under 4 meV more in the first or 8 meV in the second (16 after its first step), and that gain is counted. One that runs out of steps may have up to 50 meV left. The size correction (after Kumagai and Oba) uses a static permittivity of 5.9 to 14.9 by axis. That correction takes the crystal as uniform, and served for the search's comparisons of sites, structures and spins in PBEsol and r²SCAN+rVV10, and for relaxation energies. For the formation energies and levels it was then replaced, in each functional and supercell, by a like correction for a Gaussian charge in a stack of dielectric slabs, one for each layer, with 0.7 Å of vacuum between them and the same overall permittivities. That includes a dipole across the nearest gap between layers, whose size was matched to the far atoms' potentials. None of the tests against measurements used the slabs. Of the structures in PBEsol, 64 began from random distortions, at charges of +2, +1, 0, −1, −2 and −3. Where PBEsol left other forms near the best there, the lowest few were relaxed in r²SCAN+rVV10 too. Last, three in PBEsol began from the best structure of a nearby charge. That stage found no clearly lower state that is counted. Since the first supercell's size can decide between close structures, two more of them, at charges of 0 and −1, were relaxed in r²SCAN+rVV10 in a larger one too. No clearly lower state came of that.", "An electron that might trap itself beside it wasn't sought.", "Only the nearest neighbours are listed, so longer bonds may be left out.", "Every value leaves out spin–orbit coupling, which in r²SCAN+rVV10 narrows the host's gap by 0.03 eV (3%). It is strong in the 5d shell of Pt, so any level or spin that involves that shell is less sure.", "The host was relaxed with its symmetry kept. On a coarser k-mesh that both codes took, VASP's gap with the supercell's PAW files differs from our DFT code's in HSE06 by +0.014 eV (+1.0%), and in DD-RSH-CAM by +0.005 eV (+0.4%).", "DD-RSH-CAM's share of exact exchange comes from the electronic permittivity in r²SCAN, and wasn't made self-consistent. Fitted to the screening in the random-phase approximation on r²SCAN's bands, its inverse range is 1.39 Å⁻¹.", "The search can still miss a lower structure. In 91 settled defects of a random sample, twelve further random starting structures at each charge that they held lowered the least energy at some Fermi level by over 0.1 eV in 11, in r²SCAN's first supercell. The median of those falls was 0.4 eV (17% of the gap), and the largest 1.9 eV. Counting unstable charges too, 27 of 424 states fell by over 0.1 eV. This record's values include no such further random structures.", "To scale any error here, 0.1 eV is 7% of this crystal's gap in HSE06. The tests and other runs of ours that the methods' notes cite mostly used earlier builds of the programs."], "on r²SCAN+rVV10": ["Aligned by the mean electrostatic potential, HSE06's valence-band top lies 0.29 eV below r²SCAN+rVV10's, and its conduction-band bottom 0.11 eV above r²SCAN+rVV10's, whose gap is 1.03 eV with the supercell's settings. Unless it is said below, a deep level stays put while those edges move, so its depth changes by that edge's shift.", "With r²SCAN+rVV10, VASP also relaxed the states that are stable or nearly so in a larger supercell, of 96 atoms whose images lie 12.7 Å apart, and corrected them likewise. That changed their energies by +0.09 eV at +1, +0.09 eV at 0, +0.07 eV at −1 and +0.08 eV at −2. In that cell they and the perfect crystal were last relaxed with four k-points in place of one, which by itself changed their energies by up to 0.08 eV. One more state was run in that cell, but at a charge of +2, a filled level lies too near an empty one there to be sure that it holds its electrons, so its energy is less sure. The results include those changes, while the structures and the relaxation that follows a capture are the first cell's. Any other charge takes the change of the nearest one that was repeated. Counting from the valence-band top, the first cell alone gave (+1/0) at 0.21 eV; (0/−1) at 0.65 eV; (−1/−2) at 1.14 eV.", "At a charge of 0, with two unpaired electrons and 72% of the atoms' spin on four Mo, it has 5 S at 2.32 to 2.49 Å and 2 Mo at 2.81 Å, where Mo had 6 S at 2.40 Å (of which 1 S is now 3.28 Å away), and lies 0.6 Å off the site. At a charge of −1, with one unpaired electron and 52% of the atoms' spin on two Mo, it has 5 S at 2.31 to 2.51 Å and 2 Mo at 2.76 Å, where Mo had 6 S at 2.40 Å (of which 1 S is now 3.27 Å away), and lies 0.7 Å off the site. At a charge of +1, with one unpaired electron and 65% of the atoms' spin on three Mo, it has 5 S at 2.31 to 2.49 Å, where Mo had 6 S at 2.40 Å (of which 1 S is now 3.27 Å away), and lies 0.5 Å off the site. At a charge of −2, it has 5 S at 2.31 to 2.48 Å and 2 Mo at 2.75 Å, where Mo had 6 S at 2.40 Å (of which 1 S is now 3.27 Å away), and lies 0.7 Å off the site.", "At a charge of 0 the defect can capture an electron from the conduction-band bottom, which frees 0.80 eV. The atoms then move, by 1.3 amu^½ Å in mass-weighted distance, and give 0.06 eV to phonons, so the emission peaks at 0.74 eV. They relax too little within the cell for the phonons' energy to be told from noise, but by a classical estimate the band is 0.13 eV wide at half its height at 300 K. As it came, that energy is 26 meV, for a Huang–Rhys factor of 2.2, which is only for information. The two states' parabolas cross 2.4 eV up, which is the classical barrier to capture without light. Any error in HSE06's gap passes into these energies. This isn't the light of a transition within Pt's own d or f shells, which wasn't calculated. With so little relaxation the barrier can't be told from noise either. In our tests of an earlier version of this method in GaN, emission peaks were 0.15 to 0.9 eV too low, or 4 to 26% of its gap.", "Each layer's mean position in its plane was held, since in a supercell one defect can make whole layers slide, as it couldn't in a large crystal. Where Pt has a partly filled d or f shell, its levels are less sure, since r²SCAN misplaces such a shell. The spin isn't settled, since in the first supercell, with no unpaired electrons the charge of 0 lies only about 0.01 eV higher than with two. That near the conduction-band bottom, and at so high a charge, (−1/−2) may not lie in the gap at all, given the error of the correction for the cell's size.", "With the Fermi level at the valence-band top, the formation energy is 5.28 eV at a charge of +4, 4.22 eV at +3 and 9.17 eV at −4. By these runs those charges are never stable, and in a larger cell the defect may not keep them.", "At a charge of +2, where it isn't stable, the last carriers may be the band's own, which only so small a cell holds near the defect. The size correction reaches 1.5 eV in the first supercell, so the energy at a charge of −3 is less sure. The level (+1/0) lies inside r²SCAN's own valence band, and would leave the gap if it moved with that edge to HSE06's.", "The chemical potentials rest on energies at 0 K in r²SCAN+rVV10, by our DFT code, of the elements, the host and any competing phases, each relaxed within its symmetry and searched for lower magnetic states in small cells. Those phases were picked from lists of known and predicted crystals by earlier calculations and learned potentials' estimates, so one may have been missed. Unmeasured cells that seem to be only the host with a little of the guest weren't counted.", "The formation energy depends only on the difference between the two chemical potentials, and other pairs may give the same."], "on HSE06": ["Our DFT code then relaxed the perfect cell and 13 of the defect's structures in HSE06, on the same lattice but without dispersion forces. The perfect cell's atoms moved by up to 0.02 Å, which gained 0.12 eV, and the defect's structures were given the same moves beforehand. The valence-band top and the gap of 1.30 eV are HSE06's by our DFT code for the crystal's own cell, whose atoms were relaxed likewise, but on a k-mesh and with its symmetry kept. That narrowed the gap by 0.13 eV.", "At each structure's end our DFT code searched for a lower electronic state, with the net spin free. The atoms were held in that search, so it can miss a state that is lower only once they have moved. For the states that count it found none more than 0.03 eV lower.", "With r²SCAN+rVV10, VASP also relaxed the states that are stable or nearly so in a larger supercell, of 96 atoms whose images lie 12.7 Å apart, and corrected them likewise. That changed their energies by +0.09 eV at +1, +0.09 eV at 0, +0.07 eV at −1 and +0.08 eV at −2. In that cell they and the perfect crystal were last relaxed with four k-points in place of one, which by itself changed their energies by up to 0.08 eV. One more state was run in that cell, but at a charge of +2, a filled level lies too near an empty one there to be sure that it holds its electrons, so its energy is less sure. HSE06 wasn't run in that cell, and its energies at those charges are given the same changes. Any other charge takes the change of the nearest one that was repeated.", "As the Fermi level rises through the gap, the defect's charge goes from +1 to 0, then −1, then −2. (+1/0) lies 0.03 eV above the valence-band top and 1.27 eV below the conduction-band bottom. (0/−1) lies 0.49 eV above the valence-band top and 0.81 eV below the conduction-band bottom. (−1/−2) lies 0.98 eV above the valence-band top and 0.31 eV below the conduction-band bottom.", "Counting from the valence-band top, the study from r²SCAN+rVV10's energies, in HSE06's gap of 1.43 eV on r²SCAN's structure, has (+1/0) at 0.22 eV; (0/−1) at 0.63 eV; (−1/−2) at 1.15 eV.", "At a charge of 0, with two unpaired electrons and 67% of the atoms' spin on four Mo, it has 5 S at 2.30 to 2.49 Å and 2 Mo at 2.80 Å, where Mo had 6 S at 2.39 Å (of which 1 S is now 3.28 Å away), and lies 0.6 Å off the site. At a charge of +1, with one unpaired electron and 62% of the atoms' spin on two Mo, it has 5 S at 2.30 to 2.50 Å, where Mo had 6 S at 2.39 Å (of which 1 S is now 3.28 Å away), and lies 0.6 Å off the site. At a charge of −1, with one unpaired electron and 68% of the atoms' spin on four Mo, it has 5 S at 2.30 to 2.51 Å and 2 Mo at 2.76 Å, where Mo had 6 S at 2.39 Å (of which 1 S is now 3.28 Å away), and lies 0.7 Å off the site. At a charge of −2, it has 5 S at 2.30 to 2.48 Å and 2 Mo at 2.74 Å, where Mo had 6 S at 2.39 Å (of which 1 S is now 3.27 Å away), and lies 0.7 Å off the site.", "The defect's own relaxation in HSE06 gained 0.01 eV at +4, 0.01 eV at +3, 0.01 eV at +2, 0.04 eV at +1, 0.01 eV at 0, 0.02 eV at −1, 0.01 eV at −2, 0.02 eV at −3 and 0.03 eV at −4.", "At a charge of 0 the defect can capture an electron from the conduction-band bottom, which frees 0.81 eV. The atoms then move, by 1.5 amu^½ Å in mass-weighted distance, and give 0.07 eV to phonons, so the emission peaks at 0.74 eV. They relax too little within the cell for the phonons' energy to be told from noise, but by a classical estimate the band is 0.14 eV wide at half its height at 300 K. As it came, that energy is 24 meV, for a Huang–Rhys factor of 2.8, which is only for information. The two states' parabolas cross 2.1 eV up, which is the classical barrier to capture without light. Any error in HSE06's gap passes into these energies. This isn't the light of a transition within Pt's own d or f shells, which wasn't calculated. With so little relaxation the barrier can't be told from noise either. This hybrid's light, as it's calculated here, wasn't checked against measurement.", "Each layer's mean position in its plane was held, since in a supercell one defect can make whole layers slide, as it couldn't in a large crystal. Where Pt has a partly filled d or f shell, its levels are less sure, since its starting structures and spins come from semilocal functionals, and a hybrid too can misplace such a shell.", "The level (+1/0) lies so near the valence-band top that the charge +1 may not be stable."], "on DD-RSH-CAM": ["Our DFT code then relaxed the perfect cell and 13 of the defect's structures in DD-RSH-CAM, on the same lattice but without dispersion forces. The perfect cell's atoms moved by up to 0.02 Å, which gained 0.13 eV, and the defect's structures were given the same moves beforehand. The valence-band top and the gap of 1.32 eV are DD-RSH-CAM's by our DFT code for the crystal's own cell, whose atoms were relaxed likewise, but on a k-mesh and with its symmetry kept. That narrowed the gap by 0.13 eV. DD-RSH-CAM's share of exact exchange falls from 100% at short range to 8% at long range, which is the inverse of the crystal's electronic permittivity, and is half way between at 0.3 Å. Where a band edge is made of d levels whose shell isn't full, DD-RSH-CAM's gap can be far too wide: by 1 to 3 eV in the monoxides from MnO to NiO (Liu et al., 2020, J. Phys.: Condens. Matter 32, 015502). In our tests it is 0.7 eV too wide in TiO₂, whose shell is empty, and in LiCoO₂, whose cobalt has no moment, it is 6.5 eV where HSE06 gives 4.2.", "At each structure's end our DFT code searched for a lower electronic state, with the net spin free. The atoms were held in that search, so it can miss a state that is lower only once they have moved. For the states that count it found none more than 0.03 eV lower.", "With r²SCAN+rVV10, VASP also relaxed the states that are stable or nearly so in a larger supercell, of 96 atoms whose images lie 12.7 Å apart, and corrected them likewise. That changed their energies by +0.09 eV at +1, +0.09 eV at 0, +0.07 eV at −1 and +0.08 eV at −2. In that cell they and the perfect crystal were last relaxed with four k-points in place of one, which by itself changed their energies by up to 0.08 eV. One more state was run in that cell, but at a charge of +2, a filled level lies too near an empty one there to be sure that it holds its electrons, so its energy is less sure. DD-RSH-CAM wasn't run in that cell, and its energies at those charges are given the same changes. Any other charge takes the change of the nearest one that was repeated.", "As the Fermi level rises through the gap, the defect's charge goes from +1 to 0, then −1, then −2. (+1/0) lies 0.04 eV above the valence-band top and 1.28 eV below the conduction-band bottom. (0/−1) lies 0.50 eV above the valence-band top and 0.82 eV below the conduction-band bottom. (−1/−2) lies 1.02 eV above the valence-band top and 0.30 eV below the conduction-band bottom.", "Counting from the valence-band top, the study from r²SCAN+rVV10's energies, in HSE06's gap of 1.4 eV, has (+1/0) at 0.22 eV; (0/−1) at 0.63 eV; (−1/−2) at 1.15 eV. That puts (+1/0) 1.21 eV, (0/−1) 0.80 eV and (−1/−2) 0.27 eV below HSE06's conduction-band bottom.", "At a charge of 0, with two unpaired electrons and 67% of the atoms' spin on four Mo, it has 5 S at 2.31 to 2.50 Å and 2 Mo at 2.80 Å, where Mo had 6 S at 2.39 Å (of which 1 S is now 3.28 Å away), and lies 0.6 Å off the site. At a charge of +1, with one unpaired electron and 60% of the atoms' spin on two Mo, it has 5 S at 2.30 to 2.52 Å and 1 Mo at 2.81 Å, where Mo had 6 S at 2.39 Å (of which 1 S is now 3.28 Å away), and lies 0.6 Å off the site. At a charge of −1, with one unpaired electron and 69% of the atoms' spin on four Mo, it has 5 S at 2.31 to 2.52 Å and 2 Mo at 2.76 Å, where Mo had 6 S at 2.39 Å (of which 1 S is now 3.27 Å away), and lies 0.7 Å off the site. At a charge of −2, it has 5 S at 2.30 to 2.49 Å and 2 Mo at 2.75 Å, where Mo had 6 S at 2.39 Å (of which 1 S is now 3.26 Å away), and lies 0.7 Å off the site.", "The defect's own relaxation in DD-RSH-CAM gained 0.01 eV at +4, 0.01 eV at +3, 0.02 eV at +2, 0.03 eV at +1, 0.01 eV at 0, 0.02 eV at −1, 0.01 eV at −2, 0.02 eV at −3 and 0.03 eV at −4.", "At a charge of 0 the defect can capture an electron from the conduction-band bottom, which frees 0.82 eV. The atoms then move, by 1.4 amu^½ Å in mass-weighted distance, and give 0.06 eV to phonons, so the emission peaks at 0.76 eV. They relax too little within the cell for the phonons' energy to be told from noise, but by a classical estimate the band is 0.13 eV wide at half its height at 300 K. As it came, that energy is 25 meV, for a Huang–Rhys factor of 2.4, which is only for information. The two states' parabolas cross 2.5 eV up, which is the classical barrier to capture without light. Any error in DD-RSH-CAM's gap passes into these energies. This isn't the light of a transition within Pt's own d or f shells, which wasn't calculated. With so little relaxation the barrier can't be told from noise either. This hybrid's light, as it's calculated here, wasn't checked against measurement.", "Each layer's mean position in its plane was held, since in a supercell one defect can make whole layers slide, as it couldn't in a large crystal. Where Pt has a partly filled d or f shell, its levels are less sure, since its starting structures and spins come from semilocal functionals, and a hybrid too can misplace such a shell.", "The level (+1/0) lies so near the valence-band top that the charge +1 may not be stable."]}, "run_times": ["HSE06 single point, with a search for lower states, in our DFT code (48 atoms): 13 s on one H100.", "HSE06 relaxation, with a search for lower states, in our DFT code (48 atoms): 10 s on one H200.", "HSE06 band edges of the host in our DFT code, 2 runs (3 atoms): 6 to 12 s each on 16 vCPUs (AMD EPYC).", "HSE06 relaxation of the host's own cell in our DFT code (3 atoms): 12 s on 8 vCPUs (AMD EPYC).", "HSE06 relaxation, with a search for lower states, in our DFT code, 13 runs (48 atoms): 167 to 864 s each on 8 vCPUs (AMD EPYC, Intel Xeon).", "DD-RSH-CAM single point, with a search for lower states, in our DFT code (48 atoms): 26 s on one H200.", "DD-RSH-CAM relaxation, with a search for lower states, in our DFT code (48 atoms): 13 s on one H200.", "DD-RSH-CAM band edges of the host in our DFT code, 2 runs (3 atoms): 7 to 18 s each on 16 vCPUs (AMD EPYC).", "DD-RSH-CAM relaxation of the host's own cell in our DFT code (3 atoms): 15 s on 8 vCPUs (Intel Xeon).", "DD-RSH-CAM relaxation, with a search for lower states, in our DFT code, 13 runs (48 atoms): 332 to 3,340 s each on 8 vCPUs (AMD EPYC, Intel Xeon).", "HSE06 single point, with a search for lower states, in our DFT code (48 atoms): 904 s on 8 vCPUs (Intel Xeon).", "DD-RSH-CAM single point, with a search for lower states, in our DFT code (48 atoms): 1,247 s on 8 vCPUs (Intel Xeon).", "HSE06 single point of a reference in our DFT code, 2 runs (1 atoms): 9 to 11 s each on 8 vCPUs (AMD EPYC).", "r²SCAN+rVV10 single point, with a search for lower states, in our DFT code, 5 runs (48 atoms): 120 to 554 s each on 8 vCPUs (Intel Xeon).", "r²SCAN+rVV10 single point of a reference in our DFT code, 2 runs (1 atoms): 4 s each on 8 vCPUs (AMD EPYC).", "G₀W₀ of the host in our DFT code (3 atoms): 82 s on 16 vCPUs (Intel Xeon).", "G₀W₀ of a doped supercell in our DFT code (48 atoms): 116 s on 16 vCPUs (Intel Xeon)."]}